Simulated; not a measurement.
{"material": "amorphous SiO₂/largely crystalline HfO₂ with an oxide layer of 75% Dy and 25% Al", "family": "dipole layers between amorphous silica and largely crystalline hafnia", "design": {"dopant": "Dy", "codopant": "Al", "share": 25}, "added_cations_1e14_per_cm2": {"Al": 1.81, "Dy": 5.44}, "method": "Learned potentials made this structure. NEP89 quenched the two films, and PET-MAD relaxed them, and then, with every mass set to 25 u, melted the middle of the stack at 5000 K, held it at 3200 K for 4.5 ps, cooled it to 1400 K in 9 ps and then to 100 K, and relaxed it. r²SCAN in our DFT code at 500 eV (PAW, Γ point, dipole correction) then relaxed it for up to 12 steps, towards 0.12 eV/Å. Atoms tagged 0 stayed where the potentials put them, and those tagged 2 moved as one body. The undoped stacks' and crystalline oxides' values were calculated beforehand in our DFT code, with the same PAW files. A threshold shift is the vacuum step of a blank, which is the same stack with a layer of HfO₂, less this stack's. The learned potential is poor for open 4f shells, so it melted Y in place of Dy, and only the DFT relaxation tells the two apart. There Dy is trivalent, with its 4f electrons held in the core, so their levels are left out of the gap.", "check_against_measurements": "This method missed its check: for six elements, differences between mean shifts were 0.32 V off, where 0.25 was allowed and predicting no change gives 0.44. That supports a large change's direction, and not its size. The other quantities are unchecked. Measured with Al alone, in other stacks: +40 mV for each 10¹⁴/cm² (Suarez-Segovia et al., IEEE Electron Device Letters), and +0.12 V for 0.56 nm of its oxide (Zheng et al., IEEE Transactions on Electron Devices, 2022). Measured with Dy alone, in other stacks: about −0.25 V from a 1 nm cap, of which an unknown share reached the interface (Van Elshocht et al., Journal of Vacuum Science and Technology B 27, 209, 2009).", "limits": "There is no silicon channel, gate metal or fixed charge, and the layer was put at the interface by hand. The potentials have no explicit long-range electrostatics. PET-MAD's energies favour large dipoles more than r²SCAN's do, so it probably exaggerates differences between layers. The slab's free faces can set its gap. The melt's height is fixed by an assumed volume for each oxide, which the added thickness mostly repeats.", "note": "This is one small glass. Its step scatters from glass to glass by 0.6 to 1.2 V, depending on the layer, so only the mean of many is a prediction. A state's shares are as our DFT code divides it among the atoms, and another division would give other shares.", "caution": "Some of these results are doubtful; see the notes after them.", "zero_of_the_shifts": "The blank only adds HfO₂ to HfO₂, which should shift nothing, yet its vacuum step lies 0.26 ± 0.05 V from that of the stack with no layer, for an unknown cause. So the zero of these shifts is unsure by about that much, and those from the blank were mostly more negative than the measured ones.", "threshold_shift_of_all_cells_V": {"mean": -0.287, "standard_error": 0.082, "cells": 128, "mean_from_the_stack_with_no_layer": -0.023}, "r2SCAN": {"vacuum_step_hafnia_less_silica_eV": -2.132, "slab_gap_eV": 3.681, "highest_filled_state_shares": {"O": 0.95, "Si": 0.03, "Hf": 0.0, "Dy": 0.02, "Al": 0.0}, "lowest_empty_state_shares": {"O": 0.4, "Si": 0.0, "Hf": 0.6, "Dy": 0.0, "Al": 0.0}, "threshold_shift_V": 0.866, "largest_force_left_eV_per_angstrom": 0.073, "dopants": {"Al": {"effective_coordination_number": 4.88, "oxygen_bond_angstrom": 1.819, "share_of_its_oxygens_on_Si": 0.3, "share_of_its_oxygens_on_Hf": 0.7}, "Dy": {"effective_coordination_number": 4.86, "oxygen_bond_angstrom": 2.241, "share_of_its_oxygens_on_Si": 0.57, "share_of_its_oxygens_on_Hf": 0.38}}, "Si_O_Si_bridges": 39, "oxygens_on_one_Si": 18, "O_O_bonds": 0}, "structure_from_the_learned_potentials": {"cell_angstrom": [10.5, 10.5, 29.0], "elements": "O O Si O O O O O O Si Si O Si Si Si O O O Si O O O Si O O O Si Si O O Si O O O Si O Si O O Si O O O O O Si O Si O Si Si O O Si Si Si O O O O O Si O O O O Si Si O O O O Hf O O Hf Hf O O Hf O O O Hf O O O O O O O O O Hf O O O Hf Hf O O Hf O Hf O O Hf O Hf O Hf O O O Hf O Hf Hf O O O O O Hf Hf O Hf Hf Hf Hf O O O O O O Hf O O O O Hf O O O O Dy Dy O O O O O O O Dy Al Dy Dy O Dy O O Al", "tags": "01111011100000101111101111100001011011100010001001100011011011101101010121122121111122211211222211222111122221212111122222112112111111221122222211111111111111111111", "positions_angstrom": [[4.499, 5.243, 8.007], [1.929, 2.558, 9.765], [6.562, 3.84, 12.673], [8.816, 1.169, 16.343], [6.218, 7.374, 12.321], [5.368, 9.921, 7.837], [7.816, 7.328, 10.468], [9.956, 3.341, 9.494], [10.218, 7.8, 9.263], [0.792, 3.009, 8.657], [7.914, 2.068, 6.383], [8.447, 5.785, 8.516], [2.76, 0.124, 5.643], [0.438, 2.083, 5.872], [9.119, 6.737, 9.646], [2.792, 8.955, 5.229], [1.576, 0.102, 12.506], [9.684, 5.731, 10.796], [0.138, 10.275, 13.254], [6.325, 10.243, 15.093], [9.634, 1.07, 13.179], [0.823, 3.657, 5.488], [3.089, 10.06, 12.333], [6.048, 0.99, 9.867], [9.316, 3.311, 11.863], [6.211, 0.32, 12.562], [2.512, 3.468, 11.061], [3.788, 9.513, 8.03], [1.086, 4.467, 7.938], [6.609, 2.054, 5.378], [2.963, 7.455, 6.06], [5.304, 6.345, 10.127], [4.731, 3.863, 5.753], [3.956, 0.676, 11.522], [4.027, 5.535, 9.517], [4.02, 1.155, 5.224], [6.583, 6.434, 11.059], [10.176, 3.428, 14.336], [4.042, 9.85, 13.745], [8.201, 5.135, 7.059], [9.337, 1.757, 5.63], [6.716, 5.608, 6.49], [1.205, 4.417, 11.305], [8.079, 3.522, 7.087], [2.84, 0.066, 7.262], [6.01, 0.874, 8.252], [7.071, 4.962, 11.592], [5.057, 2.26, 5.91], [9.622, 5.495, 6.289], [10.17, 4.208, 10.864], [5.496, 1.205, 11.361], [3.342, 8.028, 7.537], [1.396, 0.926, 5.182], [5.08, 5.308, 6.478], [6.673, 8.784, 15.794], [8.992, 8.782, 19.209], [7.493, 1.018, 7.573], [2.924, 3.024, 12.55], [7.632, 2.947, 13.64], [1.676, 6.366, 6.077], [2.7, 6.372, 9.687], [5.34, 0.352, 13.95], [5.769, 2.732, 11.789], [4.261, 6.503, 5.679], [3.24, 9.511, 9.527], [9.907, 8.979, 12.656], [0.707, 5.04, 6.426], [9.258, 2.638, 13.31], [0.707, 1.94, 7.454], [3.818, 4.188, 10.393], [5.08, 1.998, 7.523], [6.262, 7.583, 14.774], [9.067, 4.736, 22.279], [2.102, 2.309, 19.875], [8.747, 4.514, 16.449], [3.815, 2.149, 23.384], [7.315, 2.15, 23.386], [5.507, 2.456, 19.994], [5.564, 6.098, 23.759], [2.084, 9.218, 18.277], [2.325, 7.928, 16.825], [5.605, 10.336, 20.202], [0.752, 5.457, 17.923], [7.148, 1.353, 19.684], [0.311, 8.872, 22.003], [9.068, 3.294, 23.808], [3.815, 8.872, 22.0], [0.399, 6.178, 15.09], [1.993, 10.284, 20.147], [3.819, 6.15, 21.8], [3.881, 10.09, 18.329], [3.752, 5.295, 18.168], [7.309, 8.87, 22.001], [9.06, 9.984, 22.286], [7.313, 6.152, 21.8], [9.06, 0.85, 23.758], [9.149, 7.42, 20.077], [0.377, 6.282, 19.69], [5.563, 9.988, 22.289], [7.32, 3.622, 21.992], [2.064, 3.291, 23.802], [0.4, 1.249, 19.619], [0.798, 0.234, 17.82], [9.121, 3.767, 18.301], [9.217, 4.94, 19.94], [0.315, 6.152, 21.799], [5.568, 4.738, 22.277], [5.564, 0.853, 23.765], [0.312, 7.395, 23.389], [2.001, 7.6, 19.585], [3.814, 7.396, 23.389], [5.754, 8.532, 17.036], [9.059, 8.54, 23.813], [5.506, 5.193, 20.174], [5.434, 3.954, 18.424], [2.024, 5.012, 20.151], [7.015, 6.692, 19.705], [0.313, 2.148, 23.383], [2.063, 6.096, 23.755], [3.817, 3.62, 21.99], [2.063, 0.849, 23.756], [0.311, 0.901, 21.799], [7.255, 2.93, 18.22], [2.156, 3.756, 18.276], [7.31, 7.396, 23.39], [3.36, 5.978, 14.636], [1.982, 6.082, 16.114], [2.063, 9.983, 22.284], [3.837, 1.173, 19.688], [3.71, 6.456, 19.773], [3.87, 2.601, 18.14], [6.542, 0.455, 17.979], [10.018, 8.609, 17.984], [9.054, 2.157, 19.758], [3.821, 0.901, 21.802], [2.063, 8.539, 23.811], [9.846, 10.078, 16.392], [0.352, 2.814, 18.142], [7.311, 0.902, 21.802], [0.315, 3.621, 21.988], [5.56, 8.543, 23.818], [2.067, 4.735, 22.277], [9.064, 6.098, 23.757], [5.566, 3.296, 23.804], [5.607, 3.799, 16.374], [8.311, 8.78, 15.672], [8.248, 7.753, 13.335], [1.738, 8.111, 10.073], [5.627, 4.643, 13.734], [5.222, 7.736, 19.542], [6.872, 5.658, 18.056], [4.984, 1.767, 14.585], [9.206, 10.15, 20.053], [8.378, 5.825, 14.174], [2.332, 4.023, 16.251], [3.715, 3.646, 14.47], [9.687, 4.957, 14.991], [6.771, 1.817, 16.221], [4.376, 7.419, 13.45], [2.986, 8.472, 12.006], [6.799, 5.487, 15.709], [0.478, 10.027, 14.829], [7.42, 8.605, 18.904], [5.67, 9.391, 18.585]]}, "structure_after_r2SCAN": {"cell_angstrom": [10.5, 10.5, 29.0], "elements": "O O Si O O O O O O Si Si O Si Si Si O O O Si O O O Si O O O Si Si O O Si O O O Si O Si O O Si O O O O O Si O Si O Si Si O O Si Si Si O O O O O Si O O O O Si Si O O O O Hf O O Hf Hf O O Hf O O O Hf O O O O O O O O O Hf O O O Hf Hf O O Hf O Hf O O Hf O Hf O Hf O O O Hf O Hf Hf O O O O O Hf Hf O Hf Hf Hf Hf O O O O O O Hf O O O O Hf O O O O Dy Dy O O O O O O O Dy Al Dy Dy O Dy O O Al", "tags": "01111011100000101111101111100001011011100010001001100011011011101101010121122121111122211211222211222111122221212111122222112112111111221122222211111111111111111111", "positions_angstrom": [[4.499, 5.243, 8.007], [1.927, 2.58, 9.776], [6.411, 3.884, 12.68], [8.65, 1.269, 16.404], [6.06, 7.4, 12.303], [5.368, 9.921, 7.837], [7.776, 7.319, 10.541], [9.946, 3.314, 9.49], [10.161, 7.809, 9.319], [0.792, 3.009, 8.657], [7.914, 2.068, 6.383], [8.447, 5.785, 8.516], [2.76, 0.124, 5.643], [0.438, 2.083, 5.872], [9.072, 6.729, 9.68], [2.792, 8.955, 5.229], [1.425, 0.245, 12.601], [9.613, 5.7, 10.811], [-0.014, 10.388, 13.34], [6.192, 10.372, 15.111], [9.484, 1.178, 13.313], [0.823, 3.657, 5.488], [2.918, 10.177, 12.369], [5.98, 0.996, 9.876], [9.213, 3.302, 11.851], [6.056, 0.347, 12.579], [2.47, 3.501, 11.08], [3.788, 9.513, 8.03], [1.086, 4.467, 7.938], [6.609, 2.054, 5.378], [2.963, 7.455, 6.06], [5.262, 6.396, 10.07], [4.731, 3.863, 5.753], [3.815, 0.74, 11.517], [3.988, 5.559, 9.495], [4.02, 1.155, 5.224], [6.488, 6.457, 11.061], [10.031, 3.6, 14.334], [3.883, 9.958, 13.772], [8.201, 5.135, 7.059], [9.337, 1.757, 5.63], [6.716, 5.608, 6.49], [1.131, 4.402, 11.326], [8.079, 3.522, 7.087], [2.84, 0.066, 7.262], [6.01, 0.874, 8.252], [6.947, 4.985, 11.601], [5.057, 2.26, 5.91], [9.622, 5.495, 6.289], [10.105, 4.181, 10.862], [5.376, 1.229, 11.348], [3.342, 8.028, 7.537], [1.396, 0.926, 5.182], [5.08, 5.308, 6.478], [6.499, 8.913, 15.821], [8.796, 8.95, 19.254], [7.493, 1.018, 7.573], [2.88, 3.096, 12.584], [7.5, 3.051, 13.674], [1.676, 6.366, 6.077], [2.656, 6.396, 9.666], [5.189, 0.453, 13.966], [5.667, 2.747, 11.796], [4.261, 6.503, 5.679], [3.256, 9.524, 9.53], [9.731, 9.119, 12.732], [0.707, 5.04, 6.426], [9.125, 2.75, 13.346], [0.707, 1.94, 7.454], [3.77, 4.246, 10.422], [5.08, 1.998, 7.523], [6.103, 7.745, 14.752], [8.861, 4.959, 22.275], [1.909, 2.508, 19.884], [8.566, 4.663, 16.427], [3.609, 2.372, 23.38], [7.109, 2.373, 23.382], [5.319, 2.648, 19.991], [5.358, 6.322, 23.756], [1.89, 9.396, 18.301], [2.154, 8.089, 16.884], [5.417, 10.524, 20.2], [0.568, 5.654, 17.936], [6.956, 1.534, 19.67], [0.105, 9.096, 21.999], [8.862, 3.517, 23.804], [3.609, 9.095, 21.996], [0.273, 6.329, 15.112], [1.789, 10.493, 20.158], [3.613, 6.373, 21.797], [3.688, 10.263, 18.354], [3.561, 5.483, 18.163], [7.103, 9.094, 21.998], [8.854, 10.208, 22.282], [7.107, 6.375, 21.797], [8.854, 1.073, 23.755], [8.918, 7.622, 20.169], [0.175, 6.528, 19.671], [5.357, 10.212, 22.285], [7.113, 3.845, 21.989], [1.858, 3.515, 23.798], [0.203, 1.448, 19.612], [0.589, 0.399, 17.844], [8.923, 3.952, 18.298], [9.02, 5.158, 19.913], [0.109, 6.376, 21.796], [5.362, 4.961, 22.274], [5.358, 1.076, 23.761], [0.106, 7.618, 23.385], [1.83, 7.805, 19.625], [3.607, 7.619, 23.385], [5.53, 8.68, 17.031], [8.853, 8.763, 23.81], [5.312, 5.385, 20.164], [5.24, 4.124, 18.404], [1.818, 5.234, 20.153], [6.824, 6.865, 19.681], [0.107, 2.372, 23.379], [1.857, 6.32, 23.752], [3.611, 3.844, 21.987], [1.857, 1.073, 23.752], [0.105, 1.124, 21.796], [7.064, 3.098, 18.203], [1.948, 3.95, 18.291], [7.104, 7.619, 23.386], [3.273, 6.118, 14.687], [1.86, 6.245, 16.13], [1.857, 10.207, 22.28], [3.646, 1.368, 19.68], [3.523, 6.646, 19.766], [3.67, 2.783, 18.15], [6.318, 0.634, 17.972], [9.906, 8.712, 18.101], [8.856, 2.359, 19.761], [3.615, 1.124, 21.798], [1.857, 8.762, 23.808], [9.666, 10.181, 16.44], [0.155, 3.002, 18.148], [7.104, 1.125, 21.799], [0.109, 3.845, 21.985], [5.354, 8.766, 23.814], [1.861, 4.959, 22.274], [8.858, 6.322, 23.754], [5.36, 3.519, 23.8], [5.414, 3.944, 16.363], [8.134, 8.877, 15.79], [8.059, 7.883, 13.286], [1.711, 8.151, 10.031], [5.489, 4.711, 13.735], [5.036, 7.925, 19.536], [6.69, 5.827, 18.034], [4.847, 1.874, 14.593], [8.98, 10.352, 20.049], [8.232, 5.986, 14.173], [2.161, 4.194, 16.28], [3.586, 3.772, 14.523], [9.544, 5.127, 14.989], [6.62, 1.964, 16.205], [4.224, 7.545, 13.428], [2.79, 8.592, 12.033], [6.628, 5.63, 15.672], [0.336, 10.124, 14.912], [7.242, 8.779, 18.867], [5.47, 9.563, 18.574]]}, "notes_on_the_results": {"known_limit": "Where our DFT code holds a lanthanide's 4f shell in the core, it uses pslibrary's PAW files with an added f projector. That projector was set by agreement with VASP, so a repeat in VASP isn't wholly independent. "}, "run_times": ["melt and quench of 2 cells with the learned potential PET-MAD, 64 runs (164 atoms): 2,226 to 5,604 s each on 4 vCPUs (AMD EPYC, Intel Xeon).", "r²SCAN relaxation in our DFT code, 128 runs (164 atoms): 126 to 999 s each on 16 vCPUs (AMD EPYC, Intel Xeon).", "HSE06 single point in our DFT code, 4 runs (164 atoms): 630 to 1,630 s each on 16 vCPUs (AMD EPYC, Intel Xeon)."]}